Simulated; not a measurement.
{"formula": "Mg8RuAg2", "space_group": "C2/m", "property": "plasma frequency and Fermi velocity", "method": {"name": "r²SCAN", "program": "The DFT code and BoltzTraP2 26.3.1", "known_error": "In our tests on 28 metals, its plasma frequencies missed the measured ones by 13% in the median and were mostly too high, most of all in the magnets Fe and FeSn, at 1.7 and 2.6 times the measured."}, "notes": ["BoltzTraP2 interpolated the bands from 2071 irreducible k-points. The sums over the Fermi surface are at 300 K, without spin–orbit coupling. The plasma frequency is Drude's, unscreened. All electrons are taken to have one mean free path λ, which isn't calculated. Correlations that make electrons heavier are left out."], "structure": {"cell": {"a": 14.895, "b": 4.587, "c": 6.806, "beta": 113.8}, "sites": [["Mg", "4i", 0.1109, 0, 0.4259], ["Mg", "4i", 0.1604, 0, 0.9132], ["Mg", "4i", 0.3311, 0, 0.7803], ["Mg", "4i", 0.4774, 0, 0.2238], ["Ru", "2a", 0, 0, 0], ["Ag", "4i", 0.3063, 0, 0.3306]], "relaxed_in": "r²SCAN", "starting_structure": "a calculated one from the Alexandria database"}, "values": {"plasma_frequency_eV": 4.51, "rms_fermi_velocity_1e5_m_per_s": 6.16, "resistivity_times_mean_free_path_1e-16_ohm_m2": 16.2, "lowest_plasma_frequency_eV": 3.14, "highest_plasma_frequency_eV": 5.11, "resistivity_times_mean_free_path_along_best_axis_1e-16_ohm_m2": 13.2, "resistivity_times_mean_free_path_along_worst_axis_1e-16_ohm_m2": 28.4}, "ground_state": {"method": "r²SCAN", "program": "dft", "energy_above_hull_meV_per_atom": 63, "magnetic_order": "none"}, "notes_on_the_results": {"notes": ["The plasma frequency is 5.11 eV at 3° from c, 5.01 along b and 3.14 at 3° from the normal to the bc plane, with a root mean square of 4.51. On their own k-mesh, these sums have 0.40 states per eV and atom at the Fermi level.", "The resistivity times λ is 13.2 × 10⁻¹⁶ Ω m² at 5° from c, 13.4 along b and 28.4 at 5° from the normal to the bc plane, with a harmonic mean of 16.2."]}, "run_times": {"this_property": ["r²SCAN single point with band energies, 7 runs (11 atoms, 243 k-points): from 8 s (bands at 102 k-points) to 39 s (bands at 768 k-points) on 16 vCPUs, summing to 2.1 min.", "BoltzTraP2, band interpolation and Boltzmann transport, 4 runs (11 atoms, 6 bands): from 5 s (102 irreducible k-points) to 19 s (2,071 irreducible k-points) on 4 vCPUs (Intel Xeon), summing to 38 s.", "Together these used 37 vCPU-minutes."]}}